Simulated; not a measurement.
{"step": "Mo((CH3)3CN)2(N(CH3)2)2* → Mo((CH3)3CN)2(CH3NCH2)(N(CH3)2)* + H*", "covered_by": "NH*, 15 in the cell, or 9.0 a nm²", "face": "Mo(321)", "about": "Part of a network of reactions for the thermal atomic layer deposition of Mo on itself. The slab was cut from the crystal at rev-vdW-DF2's lattice (a = 3.149 Å), and is 8.2 Å thick, with its lowest 45% of atoms held. It has narrow (110) terraces, between close-packed steps. In rev-vdW-DF2's tests of this slab with Cl, CO and an adatom, a finer k-mesh than the energies' moved an energy of adsorption by up to 0.02 eV (0.9%), a wider cell (where the site was the same) by 0.010 eV (0.5%), and more held layers by 0.007 eV (0.4%), where the percentages are of those energies' mean size.", "method": "Plane-wave PAW DFT in our DFT code. rev-vdW-DF2 made the structures and vibrations, from starts that learned potentials proposed, and r²SCAN+rVV10, optB88-vdW and RPBE are single points on those structures. optB88-vdW is close kin to rev-vdW-DF2, so their agreement shows little. RPBE has no dispersion, so it binds large fragments too weakly, to the slab and to each other. A star marks what is adsorbed. Energies are electronic, with no zero-point energy unless they say so. PET-MAD ran with D3 dispersion. The slab is Mo99, with its lowest 45 atoms held, in a cell of 1.67 nm² by 30 Å, with a dipole correction. Its k-mesh is 2×2 shifted for structures and 2×2 shifted for energies, which are extrapolated from a Gaussian smearing of 0.2 eV. Each energy had a search for lower electronic states. rev-vdW-DF2's also tested for a magnet, and the other methods have spin only where it found one. In a bond or a structure the slab's atoms are marked (s) and the layer's (l), and z is from the slab's highest atom under the layer alone. Atoms count as bonded within 1.22 times the sum of their covalent radii plus 0.1 Å, and hollows of different stacking aren't told apart. Wavenumbers are with the slab held still, so by the reduced mass the stretch of a bond to one of its atoms is too low, by up to about half where that atom is much the lighter. The layer is held still too, so the stretch of a heavy atom's bond to one of its light atoms can be several times too low. The layer's copies are spectators, and whatever the equation names is added to them. Every structure has that same count, which stay whole on the slab but are arranged anew, and its energy is taken against the layer alone, as its own search arranged it, which needn't be the lowest way. What is added can squeeze the spectators into the rest of a small cell, which can cost more than on a wide face at this coverage. Only a metal atom that is added, bare or in a complex, may bond to spectators, and not if one of its ligands is their like. Any other bond to one counts as another species, and so as another step. Whether such a layer would form, or last at a process's temperature, isn't tested here. Each reactant and product is at its lowest found, in a cell of its own with the whole layer. But Mo((CH3)3CN)2(N(CH3)2)2* was sought by landing the free molecule, so a lower form may lie behind a barrier. A path may pass through such a form, and the values still count from the given one.", "the_layer_alone_in_rev-vdW-DF2": {"copies_by_their_bonds": {"N to 3 Mo": 15}}, "search": "The learned potential PET-MAD began 18 scans and 40 guesses with the bonds half made, tried tops in 64 further arrangements of the spectators, and refined the lowest. DFT tried 3 of its lowest paths, and a lower one may exist. Moves between sites, of the spectators too, are taken to be faster than the step.", "known_errors": ["Against 15 barriers of small molecules on Ru, Rh, Ir and NiAl, derived from measurements (three are those of functionals that match molecular beams, one of them RPBE), the mean absolute error was 0.41 eV (46% of the mean size) in rev-vdW-DF2, 0.50 (55%) in r²SCAN+rVV10, 0.35 (39%) in optB88-vdW and 0.16 (18%) in RPBE. On average rev-vdW-DF2 put the 7 from the gas 0.56 eV (77%) too low, the 5 splittings on the surface 0.29 eV (31%) too low and the 3 recombinations 0.28 eV (22%) too high. In rev-vdW-DF2, 29 differences between them of over 0.2 eV (0.87 on average) were 58% off, and 86% had the right sign. So rev-vdW-DF2 missed our pass mark (0.2 eV and 25%, with differences under 50% off and 85% right in sign). RPBE met it. Trends between faces are barely tested. No measured case had a halogen, a precursor or a large ligand, or was on Mo or a silicide.", "In all 26 whole reactions that were checked against tabulated enthalpies (of metal halides, carbonyls and RuO₄), all four methods put the way from the gaseous precursor to the film too far uphill, by a mean 1.6 to 1.9 eV a molecule (47% to 57% of the mean size). Their spread doesn't show this error, and how it's shared among the steps is unknown.", "That check is of clean faces. Among spectators only two values were checked, water's binding among O on Ru and CO's barrier to burning among O on Rh (with 0.44 of a layer, against the measured 0.5), and the mean absolute error was 0.18 eV (20% of the mean size) in rev-vdW-DF2, 0.33 (37%) in r²SCAN+rVV10, 0.18 (21%) in optB88-vdW and 0.27 (30%) in RPBE. These are too few for a pass.", "A lower arrangement may exist. A fragment that is no step's reactant has seldom had such a start.", "Of 161 random states and tops on covered faces, a search twice as long from another seed found one lower by over 0.1 eV for 29 (18%), by 1.12 eV at most, and only a higher one for 25. It found one for 1 of the 2 that had none.", "In 14 random cases with no spin in the narrower cells, VASP's r²SCAN+rVV10 gave the saddles' heights over their two ends within 0.008 eV of this program's on average (1.0% of their mean size), and 0.04 eV at worst."], "outcome": "The top is a saddle that was converged on DFT's forces, with a negative curvature along its mode. DFT relaxations from its two sides gave the structures before and after it. Those could stop at 0.05 eV/Å, so either may be a shelf and no true minimum.", "top_above_the_reactants_eV": {"covered": {"rev-vdW-DF2": 0.72, "r²SCAN+rVV10": 0.83, "optB88-vdW": 0.78, "RPBE": 0.54, "range": "0.29 eV, 40% of their mean size (0.11 eV without RPBE)"}, "clean": {"rev-vdW-DF2": 0.54, "r²SCAN+rVV10": 0.57, "optB88-vdW": 0.64, "RPBE": 0.61}}, "top_above_the_free_molecule_eV": {"covered": {"rev-vdW-DF2": -1.35, "r²SCAN+rVV10": -1.66, "optB88-vdW": -1.61, "RPBE": 1.39, "range": "3.05 eV, 203% of their mean size (0.31 eV without RPBE)", "signs": "differ, but only by RPBE's"}, "clean": {"rev-vdW-DF2": -4.43, "r²SCAN+rVV10": -5.14, "optB88-vdW": -4.33, "RPBE": -0.12}}, "rise_of_the_top_from_the_clean_face_eV": {"rev-vdW-DF2": 3.08, "r²SCAN+rVV10": 3.48, "optB88-vdW": 2.72, "RPBE": 1.52, "range": "1.96 eV, 73% of their mean size (0.76 eV without RPBE)", "signs": "agree"}, "rates": {"about": "By transition-state theory, at kT/h over the highest in free energy of the top and the two sides, with no tunnelling, diffusion or count of equivalent paths. Where two fragments meet, a constant is per site, and is to be multiplied by both coverages. The adsorbate's atoms vibrate harmonically on a rigid slab, with imaginary modes and those under 50 cm⁻¹ raised to that, which understates the entropy of what is loosely bound. They leave out the layer's own vibrations and the entropy of its arrangements. The products apart have no energy here, so no rise to them is counted.", "°C": [200, 300, 400], "forward": {"rev-vdW-DF2_zero_point_change_to_the_top_eV": -0.23, "rev-vdW-DF2_prefactor_over_the_top_at_300_°C_per_s": "8.4e+13", "log10_rate_constant_per_s": {"rev-vdW-DF2": [8.5, 9.6, 10.3], "r²SCAN+rVV10": [7.3, 8.6, 9.5], "optB88-vdW": [7.9, 9.0, 9.9], "RPBE": [10.4, 11.1, 11.7], "range": [3.1, 2.5, 2.2], "range_without_RPBE": [1.2, 1.0, 0.8]}}, "from_the_gas": {"about": "Of an ideal gas that is trapped at every collision, and then either leaves or takes this step, on 15 sites a nm². It assumes a free way to where the path begins, which may be a ready hole in the layer, so the real chance may be orders of magnitude lower.", "collisions_per_site_and_s_at_10_Pa": [4500.0, 4100.0, 3700.0], "log10_chance_per_collision_if_the_way_in_is_free": {"rev-vdW-DF2": [0.0, 0.0, 0.0], "r²SCAN+rVV10": [0.0, 0.0, 0.0], "optB88-vdW": [0.0, 0.0, 0.0], "RPBE": [-22.7, -20.2, -18.4], "range": [22.7, 20.2, 18.4], "range_without_RPBE": [0.0, 0.0, 0.0]}}}, "in_rev-vdW-DF2": {"apart": {"Mo((CH3)3CN)2(N(CH3)2)2*": "Mo to 2 Mo; N to 1 Mo (×2)"}, "along_the_path": {"before": {"eV_against_the_top_on_the_structures_mesh": -0.73, "parting_C39–H40_Å": 1.1, "bonded": "Mo to 2 Mo; N to 1 Mo (×2)"}, "top": {"eV_against_the_top_on_the_structures_mesh": 0.0, "parting_C39–H40_Å": 1.45, "bonded": "Mo to 2 Mo; C to 1 Mo; H to 1 Mo; N to 1 Mo"}, "after": {"eV_against_the_top_on_the_structures_mesh": -0.73, "parting_C39–H40_Å": 2.52, "bonded": "Mo to 2 Mo; N to 1 Mo (×2); C to 2 Mo; H to 2 Mo"}}, "at_the_top": {"bonds_to_the_slab_Å": {"Mo1–Mo(s)": [3.04, 3.23], "C39–Mo(s)": [2.28], "H40–Mo(s)": [1.89], "N43–Mo(s)": [2.1]}, "own_bonds_Å": {"C2–C6": 1.54, "C6–C7": 1.54, "C6–C11": 1.54, "Mo1–N15": 1.79, "C6–N15": 1.45, "C16–C20": 1.54, "C20–C21": 1.54, "C20–C25": 1.54, "Mo1–N29": 1.78, "C20–N29": 1.44, "Mo1–N34": 2.03, "C30–N34": 1.45, "N34–C35": 1.45, "Mo1–N43": 2.24, "C39–N43": 1.42, "N43–C44": 1.46}, "bader_charge_e": -0.57, "bader_charges_e": {"Mo1": 1.87, "C2": 0.03, "C6": 0.4, "C7": 0.02, "C11": 0.03, "N15": -1.06, "C16": 0.03, "C20": 0.41, "C21": 0.03, "C25": 0.03, "N29": -1.06, "C30": 0.35, "N34": -1.07, "C35": 0.34, "C39": 0.17, "N43": -1.12, "C44": 0.33}, "work_function_eV": {"the_layer_alone": 3.01, "with_it": 2.92}, "wavenumbers_cm-1": "891i 27 37 42 50 58 61 67 75 80 93 105 124 143 158 174 184 194 210 220 227 229 243 256 261 273 277 282 284 286 299 312 325 329 333 354 360 362 368 411 435 456 472 504 517 521 539 563 573 587 783 784 885 888 889 891 902 928 929 938 951 1004 1006 1007 1010 1030 1049 1052 1070 1090 1094 1096 1119 1148 1177 1180 1183 1185 1186 1191 1195 1214 1223 1330 1333 1333 1334 1362 1365 1373 1374 1396 1402 1412 1414 1417 1418 1423 1427 1429 1430 1432 1435 1438 1441 1443 1443 1448 1456 1460 1463 1510 2788 2831 2845 2863 2869 2920 2923 2926 2929 2933 2939 2939 2946 2997 2997 3001 3002 3004 3005 3007 3009 3012 3016 3017 3020 3025 3026 3032 3034", "to_the_nearest_spectators_Å": ["H32–H(l) 1.84", "H28–H(l) 2.22", "H9–H(l) 2.34"], "structure_Å": "Mo1 0.00 0.00 3.05; C2 1.60 -2.72 5.42; H3 1.77 -1.76 5.93; H4 1.63 -3.52 6.16; H5 2.42 -2.88 4.70; C6 0.24 -2.71 4.70; C7 0.04 -4.06 3.99; H8 0.06 -4.89 4.72; H9 0.85 -4.23 3.26; H10 -0.92 -4.10 3.46; C11 -0.87 -2.49 5.75; H12 -0.74 -1.51 6.24; H13 -0.83 -3.28 6.52; H14 -1.86 -2.51 5.28; N15 0.23 -1.64 3.72; C16 -0.57 2.00 6.31; H17 -0.36 0.98 6.63; H18 -1.07 2.54 7.13; H19 0.38 2.50 6.08; C20 -1.47 1.98 5.05; C21 -2.81 1.30 5.39; H22 -2.64 0.27 5.74; H23 -3.46 1.26 4.50; H24 -3.34 1.86 6.18; C25 -1.74 3.42 4.58; H26 -2.20 4.02 5.38; H27 -0.80 3.91 4.27; H28 -2.42 3.42 3.72; N29 -0.82 1.26 4.00; C30 3.04 -0.06 3.67; H31 2.98 -1.09 3.31; H32 3.98 0.39 3.30; H33 3.13 -0.09 4.78; N34 1.88 0.72 3.27; C35 2.14 2.13 3.52; H36 1.25 2.73 3.30; H37 2.42 2.29 4.58; H38 2.97 2.51 2.90; C39 -2.67 0.56 1.66; H40 -2.45 0.92 0.26; H41 -2.35 1.54 2.05; H42 -3.77 0.47 1.58; N43 -2.01 -0.56 2.22; C44 -2.86 -1.58 2.82; H45 -2.32 -2.52 2.90; H46 -3.78 -1.75 2.20; H47 -3.20 -1.27 3.82; Mo(s) 0.85 0.43 0.17; Mo(s) -1.40 -0.65 0.21; H(l) 4.15 -0.08 1.52; H(l) -2.30 3.97 1.57; H(l) 0.46 -5.00 1.09"}}, "notes": ["In RPBE the reactant lies above the free molecule at this structure, so barriers and rates from that state mean little there."], "doubts": ["The barrier to getting through the layer from the gas has no estimate here, and may be what limits this step.", "Some of these results are doubtful; see the notes after them."], "notes_on_the_results": {"doubts": ["On PET-MAD 9 of 56 starts of Mo((CH3)3CN)2(N(CH3)2)2* broke up, so it may split where it reaches the slab, as most of those starts put it in a ready hole in the layer. Its state is only the lowest that stayed whole.", "In rev-vdW-DF2 3 of 7 starts of Mo((CH3)3CN)2(N(CH3)2)2* on the clean face didn't stay as they were. The lowest of those became Mo((CH3)3CN)2(N(CH3)2)* + N(CH3)2*, 1.67 eV below the given state, which may be short-lived."]}, "run_times": ["a search for a fragment's layers with the learned potential PET-MAD (171 atoms): 4,834 s on 16 vCPUs (Intel Xeon).", "anneals by molecular dynamics, and relaxations with a learned potential, and not DFT (129 atoms): 99 s on one shared H100.", "relaxations with a learned potential, and not DFT (129 atoms): 1 s on one shared H100.", "rev-vdW-DF2 relaxation of a slab in our DFT code, 5 runs (129 atoms): 117 to 256 s each on 16 vCPUs (AMD EPYC, Intel Xeon).", "rev-vdW-DF2 single point on a slab in our DFT code, with a search for lower electronic states, 4 runs (129 to 176 atoms): 97 to 1,608 s each on 16 vCPUs (AMD EPYC, Intel Xeon).", "a search for a fragment's poses with the learned potential PET-MAD (146 atoms): 4,624 s on 16 vCPUs (Intel Xeon).", "a search for a step's saddles with the learned potential PET-MAD, 2 runs (146 to 176 atoms): 1,628 to 2,634 s each on 16 vCPUs (AMD EPYC, Intel Xeon).", "a search for a fragment's poses among spectators with the learned potential PET-MAD (176 atoms): 1,140 s on 16 vCPUs (AMD EPYC).", "rev-vdW-DF2 search for a saddle and its ends in our DFT code, with the learned potential PET-MAD choosing the steps (176 atoms): 5,463 s on 16 vCPUs (Intel Xeon).", "r²SCAN+rVV10 single point on a slab in our DFT code, with a search for lower electronic states, 2 runs (129 to 176 atoms): 511 to 598 s each on 16 vCPUs (AMD EPYC, Intel Xeon).", "optB88-vdW single point on a slab in our DFT code, with a search for lower electronic states, 2 runs (129 to 176 atoms): 99 to 120 s each on 16 vCPUs (AMD EPYC, Intel Xeon).", "RPBE single point on a slab in our DFT code, with a search for lower electronic states, 2 runs (129 to 176 atoms): 129 to 169 s each on 16 vCPUs (Intel Xeon).", "rev-vdW-DF2 force constants of an adsorbate by finite differences in our DFT code, 8 runs (176 atoms): 1,505 to 4,531 s each on 16 vCPUs (AMD EPYC, Intel Xeon)."]}